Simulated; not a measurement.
{"formula": "La2CoIn8", "space_group": "P4/mmm", "property": "magnetic ground state among collinear orders", "method": {"name": "r²SCAN", "program": "dft", "known_error": "On metals of V to Ni other than oxides and halides in our tests, it told rightly whether a magnet has a net moment or is an antiferromagnet in 82 of 96, made strong magnets' net moments 14% too large on average, and gave moments to 13 of 22 that have no magnetic order. Its competing phases and elements may have used any of our builds. Put on one zero, their energies agreed within 0.13 meV per atom in nine of ten, but about one magnetic run in fifty ended in another state."}, "notes": ["The moments are spins alone, and a site's is that within a sphere whose radius is about 0.4 of its atom's shortest bond.", "r²SCAN puts the magnetic metals Cr, Fe and Co too low in energy beside many of their compounds, so one that has been made can seem unstable, most of all where that element is among its competing phases.", "Plain r²SCAN's moments in the antiferromagnetic metals that we tested were about right where the measured ones are large, but 1 to 2 μB too high where those are about 2 μB or less. Plain r²SCAN also gives moments, small or large, to many metals that have no magnetic order."], "caution": "Some of these results are doubtful; see the notes after them.", "values": {"magnetic_order": "antiferromagnetic", "kind_of_order_is_decided_in_this_method": true, "net_moment_μB_per_formula_unit": 0.0, "site_moments_μB": {"Co": [1.05, -1.05]}, "list_of_orders": [{"order": "the ground state's order (spins opposed in all of the Co–Co pairs at 4.68 Å and none at 12.43 Å)", "energy_meV_per_magnetic_atom": -16.5}, {"order": "spins opposed in all of the Co–Co pairs at 4.68 Å and all at 12.43 Å", "energy_meV_per_magnetic_atom": -13.0}, {"order": "spins opposed in half of the Co–Co pairs at 4.68 Å and all at 12.43 Å", "energy_meV_per_magnetic_atom": -11.0}, {"order": "spins opposed in half of the Co–Co pairs at 4.68 Å and none at 12.43 Å (0.7 μB on Co)", "energy_meV_per_magnetic_atom": -3.8}, {"order": "no moments", "energy_meV_per_magnetic_atom": 0}]}, "structure": {"cell": {"a": 4.692, "c": 12.416}, "sites": [["La", "2g", 0, 0, 0.304], ["Co", "1a", 0, 0, 0], ["In", "2e", 0, 0.5, 0.5], ["In", "2h", 0.5, 0.5, 0.3045], ["In", "4i", 0, 0.5, 0.1152]], "relaxed_in": "r²SCAN", "starting_structure": "a calculated one, made by putting other elements into a structure from the Materials Project or the Crystallography Open Database and relaxing it with the learned potential PET-OMat"}, "ground_state": {"method": "r²SCAN", "program": "dft", "energy_above_hull_meV_per_atom": 14}, "notes_on_the_results": {"notes": ["By their coarse meshes of k-points, the list's energies can be several meV off.", "Spins are opposed in all of the Co–Co pairs at 4.69 Å and in none at 6.64 Å. The spins form alternating (110) layers, 3.3 Å apart. Only some starts reach its moments, and DFT often gives such a metal moments that the real one lacks, so this one's may not be real.", "This is the lowest state found from eight collinear starts. The list's distances and energies, per Co, are from rougher runs with fewer k-points, on the structure relaxed from parallel spins. With the two compared states relaxed and with the full k-points, this state lies 23 meV per Co below the state without moments."]}}